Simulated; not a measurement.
{"formula": "C2HCl5", "space_group": "P2_1/c", "property": "refractive index and optical absorption", "method": {"name": "r²SCAN+rVV10 by independent particles, moved to HSE06's gap, without excitons, local fields, phonons or spin–orbit coupling", "program": "dft", "known_error": "In our tests on three crystals of molecules or rare-gas atoms the refractive index was 6 to 9% too high, partly because their relaxed cells are denser than the measured ones."}, "notes": ["Local fields, which are strong in a molecule or a molecular ion, would lower the index most along its bonds, and can halve the birefringence.", "The onsets rest on HSE06's gap, which is too narrow in such crystals, and leave out excitons, which lower a real edge and so take back much of that error, or reverse it. In our two tests, that gap lay 0.3 and 0.4 eV above the measured edge of absorption.", "The remaining notes are on the crystal's structure and ground state.", "In a crystal of molecules, the gap in r²SCAN+rVV10 was typically 35 to 45% narrower than by G₀W₀ in our tests."], "values": {"refractive_index_at_long_wavelengths": 1.72, "electronic_permittivity": 2.97, "refractive_index_at_589_nm": 1.75, "refractive_index_at_589_nm_by_polarisation": {"at 28° from a": 1.65, "at 47° from c": 1.78, "along b": 1.8}, "birefringence_at_long_wavelengths": 0.147, "birefringence_at_589_nm": 0.157, "abbe_number": 49, "onset_of_direct_absorption_at_1_per_μm_eV": 6.43, "onset_above_band_gap_eV": 0.25, "onset_of_direct_absorption_at_10_per_μm_eV": 6.64, "direct_absorption_at_589_nm_per_μm": 0, "efficiency_of_an_ideal_solar_cell_0.5_μm_thick_by_direct_absorption_percent": 0.0}, "structure": {"cell": {"a": 6.425, "b": 11.295, "c": 9.338, "beta": 108.82}, "sites": [["C", "4e", 0.1252, 0.1548, 0.2667], ["C", "4e", 0.3354, 0.165, 0.2209], ["H", "4e", 0.1478, 0.2076, 0.3683], ["Cl", "4e", 0.0771, 0.0065, 0.3085], ["Cl", "4e", 0.1055, 0.7114, 0.3779], ["Cl", "4e", 0.3087, 0.0856, 0.0528], ["Cl", "4e", 0.3838, 0.1824, 0.6961], ["Cl", "4e", 0.4392, 0.6084, 0.1291]], "relaxed_in": "r²SCAN+rVV10", "starting_structure": "a measured one from the Crystallography Open Database"}, "ground_state": {"method": "r²SCAN+rVV10", "program": "dft", "energy_above_hull_meV_per_atom": 42, "magnetic_order": "none"}, "notes_on_the_results": {"notes": ["Every transition is moved up by 1.20 eV, which makes the least direct gap 6.18 eV, as in HSE06. That is also its band gap.", "The transition across r²SCAN+rVV10's least direct gap, at Γ, is weak: its Kane energy 2|p|²/m is 0.03 eV, as a mean over polarisations. The first transition at that point whose mean Kane energy is 1 eV or more lies 0.94 eV higher.", "Some polarisation reaches 1 per μm at 6.41 eV, and at 6.51 eV all of them do, a spread of 0.10 eV. The first polarisation lies along b and the last at 19° from a, 90° apart.", "Up to 13 eV, the mean ε₂, smoothed by 0.1 eV, has peaks of 3.1 at 8.9 eV, 5.7 at 11.1 eV and 4.9 at 12.7 eV."]}, "run_times": {"this_property": ["HSE06 single point with band energies (32 atoms, 12 k-points, bands at 6 k-points): 36 s on 16 vCPUs (Intel Xeon Platinum 8375C).", "r²SCAN+rVV10 single point with independent-particle optics (32 atoms, 36 k-points, 18-point k-mesh for the optics, 211 bands, k·p interpolation between the k-points): 67 s on 16 vCPUs (Intel Xeon).", "r²SCAN+rVV10 single point with independent-particle optics (32 atoms, 36 k-points, 1 k-point for the optics, 72 empty bands): 32 s on 16 vCPUs (Intel Xeon).", "Together these used 36 vCPU-minutes."]}}